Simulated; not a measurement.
{"material": "amorphous Si₅₂Al₃₅Y₁₃ oxynitride with 15% N", "family": "silicate glasses and oxynitrides", "design": {"base": "Si", "second": "Y", "second_percent": 13, "third": "Al", "third_percent": 35, "fourth": null, "fourth_percent": 0, "nitrogen": 15}, "nominal_atomic_percent": {"Al": 13.27, "N": 9.31, "O": 52.77, "Si": 19.72, "Y": 4.93}, "method": "One cell of this glass, which learned potentials quenched from the melt and DFT then relaxed. One cell's values scatter about the glass's. Springs kept the hot anions from pairing. So fast a quench leaves more disorder than a real glass has, and the composition may really crystallise or unmix. VASP then calculated the cells in r²SCAN+rVV10 at one k-point, without spin. A cell counts as relaxed if no force is over 0.15 eV/Å. A learned potential proposes how the ions follow a strain or a field, and directions in which it slides are pinned. That can leave one cell's modulus a fifth too high. The moduli are Voigt's averages, an upper bound. Neighbours are counted within 1.32 times the cation's usual distance to its three nearest anions, and their means are over the cations. The mean bond length averages each kind of bond's median. The formation energy is from the elements' crystals and molecules, whose runs had their own cutoff and k-meshes, with no correction. The electrons' responses are plain r²SCAN's. The spectrum is of independent electrons on a finer mesh, with the empty bands raised by HSE06's shift. Tauc's line is fitted where α is 30,000 to 200,000 per cm, and no gap is given where it ends well below the cells' lowest transitions. The index is at 633 nm, from ε∞ in a finite field, with that spectrum's dispersion.", "check_against_measurements": {"summary": "Against measurements on dense films and bulk glasses of oxides and oxynitrides, this method's mean error, and its root-mean-square error in a change, were: density 1% low and 5% (45 cases); Young's modulus 18% low and 21% (29 cases); index 1% high and 3% (34 cases); dielectric constant κ 3% low and 37% (76 cases); Tauc gap 13% low and 23% (31 cases, and 1 with no value). Over amorphous materials of all sorts, they were 1% high and 2% for 50 bond lengths, and 1% high and 13% for 53 coordination numbers. No formation energy or thermal conductivity was compared.", "properties": {"density": {"bar": "met", "least_change_taken_as_resolved": "12%"}, "Young's modulus": {"bar": "missed, with an error in a change of 21% (23% among films), against a bar of 11% and 64% for predicting no change", "least_change_taken_as_resolved": "26%"}, "refractive index": {"bar": "missed, with an error in a change of 4.1% among films, against a bar of 3.5% and 19% for predicting no change", "least_change_taken_as_resolved": "7%"}, "dielectric constant κ": {"bar": "missed, with an error in a change of 37% (45% among films), against a bar of 15% and 90% for predicting no change", "least_change_taken_as_resolved": "57%"}, "Tauc gap": {"bar": "missed, with an error in a change of 23%, against a bar of 9% and 39% for predicting no change", "least_change_taken_as_resolved": "26%"}, "mean bond length": {"bar": "missed, with an error in a change of 2.7% among films, against a bar of 2% and 22% for predicting no change", "least_change_taken_as_resolved": "4%"}, "mean coordination number": {"bar": "missed, with an error in a change of 13% (15% among films), against a bar of 10% and 69% for predicting no change", "least_change_taken_as_resolved": "17%"}}}, "atoms_in_the_cell": {"Al": 14, "N": 9, "O": 55, "Si": 20, "Y": 5}, "density_g_per_cm3": 3.146, "youngs_modulus_gpa": 108.358, "mean_coordination": 4.385, "mean_bond_length_angstrom": 1.835, "formation_energy_ev_per_atom": -2.853, "static_dielectric_constant": 7.479, "refractive_index": 1.706, "tauc_gap_ev": 5.193, "bulk_modulus_gpa": 76.847, "shear_modulus_gpa": 42.83, "electronic_dielectric_constant": 2.857, "hse06_gap_between_levels_at_gamma_ev": 4.55, "failures": [], "structure_from_the_learned_potential": {"cubic_cell_side_angstrom": 10.869, "positions_angstrom": {"Al": [[9.208, 7.566, 5.352], [7.364, 9.66, 7.022], [8.705, 1.574, 7.003], [2.678, 10.0, 1.874], [5.721, 6.625, 1.542], [5.023, 10.841, 8.149], [0.831, 10.658, 10.727], [3.148, 1.876, 0.681], [4.24, 4.524, 2.597], [7.673, 7.947, 3.179], [6.955, 3.96, 1.027], [2.703, 2.104, 3.662], [2.845, 6.842, 0.5], [9.074, 10.373, 4.546]], "N": [[5.813, 0.768, 9.632], [8.401, 10.859, 7.901], [3.44, 6.122, 6.792], [1.345, 4.606, 6.067], [10.067, 1.371, 2.295], [6.36, 5.381, 7.223], [10.18, 5.342, 9.231], [0.852, 9.852, 1.504], [9.982, 2.977, 10.655]], "O": [[9.403, 7.63, 3.568], [6.649, 7.98, 7.396], [0.192, 10.022, 7.355], [7.495, 6.927, 5.003], [8.106, 3.166, 7.276], [5.916, 2.706, 6.22], [2.997, 6.383, 9.693], [3.856, 1.602, 4.824], [3.289, 8.572, 0.533], [10.431, 1.536, 7.669], [1.425, 4.164, 0.566], [0.865, 4.788, 3.165], [8.277, 3.119, 1.769], [0.027, 7.931, 5.651], [8.526, 7.441, 9.616], [6.154, 10.728, 1.392], [3.693, 4.555, 4.279], [4.448, 9.35, 9.06], [7.791, 9.813, 3.304], [3.149, 8.913, 3.124], [6.036, 4.933, 2.204], [3.827, 1.128, 7.413], [2.022, 10.092, 9.596], [1.34, 6.66, 1.443], [4.411, 8.19, 5.305], [1.341, 3.341, 8.931], [7.567, 7.419, 1.435], [6.811, 1.459, 3.457], [3.44, 2.893, 2.185], [3.708, 2.501, 10.061], [5.8, 3.393, 8.754], [7.243, 9.417, 10.42], [0.136, 7.528, 8.213], [5.713, 7.774, 2.988], [5.906, 10.5, 6.743], [5.928, 7.054, 10.597], [3.98, 6.006, 1.566], [10.75, 10.197, 3.941], [2.022, 0.685, 2.828], [5.258, 10.209, 3.761], [5.817, 2.828, 0.492], [8.546, 9.191, 5.734], [2.192, 6.983, 4.541], [9.819, 4.099, 4.799], [1.408, 1.584, 0.144], [3.556, 0.085, 0.623], [8.937, 1.071, 5.303], [1.239, 2.57, 4.558], [2.252, 8.489, 6.821], [7.816, 4.813, 10.649], [8.178, 0.98, 0.234], [8.869, 6.707, 7.045], [10.274, 10.703, 9.846], [3.51, 3.429, 6.644], [9.993, 5.297, 1.126]], "Si": [[9.197, 1.986, 0.979], [9.567, 6.728, 8.596], [0.652, 8.547, 7.004], [7.393, 7.852, 10.707], [3.423, 9.729, 10.245], [0.784, 3.0, 10.418], [3.04, 7.446, 5.802], [9.415, 4.637, 10.559], [4.617, 8.746, 3.807], [6.596, 3.719, 7.374], [0.648, 5.181, 1.608], [10.008, 0.02, 8.295], [4.43, 2.095, 6.225], [6.86, 0.095, 10.794], [7.193, 6.642, 6.604], [6.496, 0.011, 2.962], [0.528, 4.096, 4.653], [5.313, 2.37, 9.903], [0.356, 0.212, 2.62], [3.059, 4.789, 5.784]], "Y": [[1.546, 2.247, 7.031], [1.483, 5.502, 8.328], [4.899, 6.826, 8.484], [8.555, 2.641, 3.875], [0.739, 8.017, 3.342]]}}, "structure_relaxed_by_dft": {"cubic_cell_side_angstrom": 10.805, "positions_angstrom": {"Al": [[9.186, 7.622, 5.298], [7.327, 9.688, 6.886], [8.678, 1.603, 6.929], [2.731, 9.868, 1.847], [5.752, 6.549, 1.537], [5.011, 10.798, 8.088], [0.788, 10.537, 10.703], [3.112, 1.842, 0.662], [4.231, 4.455, 2.572], [7.673, 7.95, 3.13], [6.972, 3.885, 1.126], [2.694, 2.044, 3.624], [2.867, 6.763, 0.497], [9.052, 10.485, 4.402]], "N": [[5.781, 0.785, 9.577], [8.335, 0.038, 7.83], [3.382, 6.047, 6.775], [1.28, 4.509, 6.007], [10.076, 1.207, 2.243], [6.323, 5.421, 7.156], [10.085, 5.264, 9.139], [0.906, 9.678, 1.519], [9.881, 2.943, 10.673]], "O": [[9.384, 7.607, 3.519], [6.625, 8.03, 7.324], [0.199, 9.981, 7.344], [7.477, 6.939, 4.954], [8.049, 3.213, 7.099], [5.886, 2.804, 6.06], [2.989, 6.32, 9.623], [3.854, 1.552, 4.779], [3.334, 8.483, 0.516], [10.359, 1.55, 7.615], [1.411, 4.107, 0.543], [0.828, 4.705, 3.144], [8.265, 3.12, 2.001], [0.065, 7.896, 5.639], [8.511, 7.417, 9.556], [6.011, 10.606, 1.376], [3.672, 4.504, 4.24], [4.422, 9.294, 8.955], [7.78, 9.827, 3.2], [3.185, 8.793, 3.112], [6.05, 4.867, 2.308], [3.813, 1.146, 7.382], [1.962, 9.95, 9.541], [1.384, 6.583, 1.448], [4.444, 8.071, 5.306], [1.294, 3.244, 8.873], [7.562, 7.371, 1.413], [6.626, 1.495, 3.367], [3.415, 2.848, 2.161], [3.681, 2.521, 10.002], [5.766, 3.369, 8.655], [7.241, 9.396, 10.36], [0.185, 7.473, 8.19], [5.732, 7.708, 2.968], [5.871, 10.553, 6.639], [5.909, 7.025, 10.524], [4.025, 5.917, 1.526], [10.762, 10.135, 3.988], [2.095, 0.603, 2.794], [5.274, 10.105, 3.812], [5.782, 2.856, 0.502], [8.518, 9.256, 5.604], [2.204, 6.886, 4.531], [9.682, 3.953, 4.711], [1.39, 1.519, 0.141], [3.53, 0.063, 0.567], [8.732, 1.214, 5.194], [1.226, 2.467, 4.517], [2.293, 8.488, 6.776], [7.742, 4.755, 10.641], [8.039, 1.05, 0.365], [8.833, 6.74, 6.994], [10.17, 10.65, 9.816], [3.481, 3.402, 6.587], [9.938, 5.324, 1.092]], "Si": [[9.135, 1.978, 1.139], [9.537, 6.691, 8.538], [0.691, 8.514, 6.991], [7.373, 7.828, 10.633], [3.394, 9.644, 10.156], [0.733, 2.924, 10.367], [3.038, 7.379, 5.792], [9.342, 4.599, 10.506], [4.637, 8.643, 3.813], [6.546, 3.771, 7.306], [0.643, 5.124, 1.594], [9.926, 0.039, 8.264], [4.417, 2.087, 6.162], [6.795, 0.112, 10.76], [7.165, 6.685, 6.555], [6.423, 0.008, 2.92], [0.457, 3.965, 4.599], [5.283, 2.386, 9.85], [0.428, 0.131, 2.613], [2.983, 4.751, 5.719]], "Y": [[1.556, 2.154, 6.964], [1.473, 5.379, 8.287], [4.836, 6.85, 8.43], [7.844, 2.982, 4.253], [0.77, 7.94, 3.319]]}}, "run_times": ["melt and quench on the learned potential PET-MAD-S 1.6 (with VASP's single points, to correct its pressure), 6 runs (100 to 103 atoms): 6,381 to 6,758 s each on 4 vCPUs (AMD EPYC).", "r²SCAN+rVV10 relaxation in VASP, 6 runs (100 to 103 atoms): 355 to 1,096 s each on 16 vCPUs (AMD EPYC).", "r²SCAN response to a field in VASP, 4 runs (100 to 103 atoms): 584 to 1,401 s each on 16 vCPUs (AMD EPYC, Intel Xeon).", "r²SCAN+rVV10 force constants in VASP, 4 runs (100 to 103 atoms): 344 to 626 s each on 16 vCPUs (AMD EPYC, Intel Xeon).", "r²SCAN+rVV10 elastic constants in VASP, 6 runs (100 to 103 atoms): 614 to 888 s each on 16 vCPUs (AMD EPYC, Intel Xeon).", "HSE06 levels in VASP, 4 runs (100 to 103 atoms): 163 to 187 s each on 16 vCPUs (AMD EPYC).", "r²SCAN optical spectrum in VASP, 4 runs (100 to 103 atoms): 321 to 835 s each on 16 vCPUs (AMD EPYC, Intel Xeon)."]}